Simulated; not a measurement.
{"formula": "MgNbMn4", "space_group": "F-43m", "property": "magnetic moments under pressure", "method": {"name": "r²SCAN, from cells of slightly less and more volume with the shape and atoms relaxed, at 0 K", "program": "dft", "known_error": "In our tests of r²SCAN on three strongly magnetic metals, the net moment's fall with pressure was within 12% of the measured one in two of them, but three times too small in YFe₂, and in 29 crystals whose d ln m/d ln V was 1 or more, another meta-GGA found no magnetic order in half, and typically differed by a factor of two in the rest."}, "notes": ["r²SCAN can give V, Cr or Mn moments that are too large, or that the real metal lacks, and may then make it far too soft. In one test, on ten metals in which a third or more of the atoms were of those elements and had at least 1 μB, three bulk moduli were 24 to 43% below the measured ones, and the rest within 18%.", "The remaining notes are on the crystal's structure and ground state.", "r²SCAN can give a metal moments that are too large, or that the real one lacks, and can choose the wrong order."], "caution": "The crystal's structure or ground state is in some doubt; see the notes after the results.", "values": {"log_moment_slope_with_log_volume": 2.13, "hydrostatic_bulk_modulus_GPa": 60.2}, "structure": {"cell": {"a": 7.04}, "sites": [["Mg", "4a", 0, 0, 0], ["Nb", "4c", 0.25, 0.25, 0.25], ["Mn", "16e", 0.6257, 0.6257, 0.6257]], "relaxed_in": "r²SCAN", "starting_structure": "a calculated one from the Alexandria database"}, "ground_state": {"method": "r²SCAN", "program": "dft", "energy_above_hull_meV_per_atom": 109, "magnetic_order": "antiferromagnetic"}, "notes_on_the_results": {"notes": ["With 2% less and more volume (steps of 0.02 in ln V), and the shape and atoms relaxed, in the same magnetic order, the pressure changes by +1.43 and −0.98 GPa, which is a bulk modulus of 60.2 GPa.", "The integral of the spin density's size, which is 2.09 μB per atom, changes by −4.05% when squeezed and by +4.46% when stretched, so d ln m/d ln V is 2.13.", "The remaining notes are on the crystal's structure and ground state.", "In its magnetic order, a distortion strains the crystal by up to 0.5% and shifts atoms by up to 0.03 Å, which is averaged out in the structure that is given."]}, "run_times": {"this_property": ["r²SCAN relaxation in a fixed cell, 7 runs (12 atoms, 490 k-points, spin-polarised): from 23 s to 81 s (both of those: 3 steps) on 16 vCPUs, summing to 5.4 min."]}}